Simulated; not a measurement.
{"formula": "CaPdPt2Si2", "space_group": "P-3m1", "property": "band gap", "method": {"name": "HSE06, without phonons or spin–orbit coupling", "program": "dft", "known_error": "In our tests HSE06 closed several narrow gaps, of up to 0.3 eV, and an optical one of 0.75 eV. A zero can also be false where the real crystal has a lower symmetry."}, "structure": {"cell": {"a": 4.161, "c": 6.968}, "sites": [["Ca", "1a", 0, 0, 0], ["Pd", "1b", 0, 0, 0.5], ["Pt", "2d", "1/3", "2/3", 0.3047], ["Si", "2d", "1/3", "2/3", 0.6841]], "relaxed_in": "r²SCAN", "starting_structure": "a calculated one from the Alexandria database"}, "values": {"band_gap_eV": 0.0, "band_gap_with_spin_orbit_eV": null}, "ground_state": {"method": "r²SCAN", "program": "dft", "energy_above_hull_meV_per_atom": 39, "band_gap_eV": 0.0, "band_gap_with_spin_orbit_eV": 0.0, "magnetic_order": "none"}, "notes_on_the_results": {"notes": ["HSE06 with spin–orbit coupling wasn't run, since so plain a metal would have no gap with it either."]}, "run_times": {"this_property": ["HSE06 single point with band energies (6 atoms, 196 k-points, bands at 7 k-points): 22 s on 16 vCPUs (AMD EPYC)."]}}